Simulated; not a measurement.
{"formula": "Sr7Br2Cl12", "space_group": "P-6", "property": "spin–orbit splittings at the band edges", "method": {"name": "r²SCAN with spin–orbit coupling", "program": "dft", "known_error": "In our tests on 11 semiconductors with no atom heavier than tellurium, r²SCAN's split-off energies were typically 5% under the measured ones (in Carrier and Wei, arXiv:cond-mat/0403409), while its gaps are usually too narrow, and its spin splittings have had only one test against measurement (Sakano et al., arXiv:1205.3005)."}, "notes": ["The bands, and so the gap, were made self-consistent with spin–orbit coupling, with no atom moved.", "The remaining notes are on the crystal's structure and ground state.", "The gap of a halide in r²SCAN+rVV10 is typically 25 to 35% too narrow, by our tests."], "caution": "Some of these results are doubtful; see the notes after them.", "values": {"r²SCAN_gap_without_the_coupling_eV": 5.5, "r²SCAN_gap_with_the_coupling_eV": 5.38, "valence_top_at": "Γ", "conduction_bottom_at": "Γ", "valence_spin_splitting_meV": 0, "valence_spin_splitting_coefficient_α_eV_Å": "under 0.05", "conduction_spin_splitting_meV": 0, "conduction_spin_splitting_coefficient_α_eV_Å": "under 0.05"}, "structure": {"cell": {"a": 11.908, "c": 4.515}, "sites": [["Sr", "1a", 0, 0, 0], ["Sr", "3j", 0.4156, 0.1193, 0], ["Sr", "3k", 0.1228, 0.712, 0.5], ["Br", "1c", "1/3", "2/3", 0], ["Br", "1f", "2/3", "1/3", 0.5], ["Cl", "3j", 0.118, 0.2782, 0], ["Cl", "3j", 0.4341, 0.3698, 0], ["Cl", "3k", 0.0519, 0.4409, 0.5], ["Cl", "3k", 0.2204, 0.1249, 0.5]], "relaxed_in": "r²SCAN+rVV10", "starting_structure": "a calculated one from the Alexandria database"}, "ground_state": {"method": "r²SCAN+rVV10", "program": "dft", "energy_above_hull_meV_per_atom": 30, "magnetic_order": "none"}, "notes_on_the_results": {"notes": ["Without the coupling, the valence edge at Γ has three levels within 15 meV. With it, the second pair of levels there lies 16 meV lower than the first, and the third 207 meV lower. The closest fit to one threefold level has a split-off energy of 199 meV. That doesn't count as a value, since without the coupling another level lies only 207 meV beyond them, and may be among those pairs.", "Without the coupling, the conduction edge isn't a threefold level that lies clear of the other bands, so it gets no split-off energy.", "Spins at the valence edge: the band's two branches lie within 1 meV of each other. Near Γ they have no splitting that is linear in k, or one with a coefficient under 0.05 eV Å.", "Spins at the conduction edge: the band's two branches lie within 1 meV of each other. Near Γ they have no splitting that is linear in k, or one with a coefficient under 0.05 eV Å."]}, "run_times": {"this_property": ["r²SCAN single point (21 atoms, 20 k-points): 21 s on 4 vCPUs (Intel Xeon).", "r²SCAN single point (21 atoms, 128 k-points): 27 s on 16 vCPUs (Intel Xeon).", "r²SCAN single point with band energies (21 atoms, 20 k-points, bands at 40 k-points): 37 s on 16 vCPUs (Intel Xeon).", "r²SCAN single point with band energies (21 atoms, 20 k-points, bands at 3 k-points): 28 s on 4 vCPUs (Intel Xeon).", "r²SCAN+SOC single point with band energies (21 atoms, 20 k-points, with a search for the band edges over many further k-points): 2.1 min on 16 vCPUs (Intel Xeon).", "Together these used 54 vCPU-minutes."]}}